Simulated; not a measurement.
{"formula": "KBeCrTe3", "space_group": "Cmcm", "property": "band gap", "method": {"name": "HSE06, without phonons or spin–orbit coupling", "program": "dft", "known_error": "In our tests HSE06 left no gap in two magnets that are measured to have one of about 1 eV or more."}, "notes": ["The calculation keeps the crystal's symmetry, so it could miss a gap that needs orbitals or charges to order, or atoms to pair.", "The remaining notes are on the crystal's structure and ground state.", "r²SCAN+rVV10 can give a metal moments that are too large, or that the real one lacks, and can choose the wrong order."], "caution": "The crystal's structure or ground state is in some doubt; see the notes after the results.", "values": {"band_gap_eV": 0.0}, "structure": {"cell": {"a": 4.013, "b": 15.308, "c": 10.688}, "sites": [["K", "4c", 0, 0.2515, 0.25], ["Be", "4c", 0, 0.5376, 0.25], ["Cr", "4a", 0, 0, 0], ["Te", "4c", 0, 0.9403, 0.25], ["Te", "8f", 0, 0.3812, 0.5537]], "relaxed_in": "r²SCAN+rVV10", "starting_structure": "a calculated one from the Open Quantum Materials Database"}, "ground_state": {"method": "r²SCAN+rVV10", "program": "dft", "energy_above_hull_meV_per_atom": 33, "band_gap_eV": 0.0, "band_gap_with_spin_orbit_eV": 0.0, "magnetic_order": "ferromagnetic", "kind_of_order_is_decided_in_this_method": false}, "notes_on_the_results": {"notes": ["The valence and conduction bands overlap, by at least 0.50 eV.", "It isn't counted as a half-metal in HSE06: the minority spin has a gap of 2.22 eV, but the Fermi level lies at or beyond its lower edge.", "The remaining notes are on the crystal's structure and ground state.", "The magnetic order is undecided, since the lowest states are too close to rank with confidence."]}, "run_times": {"this_property": ["HSE06 single point with band energies (12 atoms, 81 k-points, bands at 7 k-points, spin-polarised): 2.9 min on 16 vCPUs (Intel Xeon).", "HSE06 single point with band energies (12 atoms, 81 k-points, bands at 7 k-points, spin-polarised): 90 s on 32 vCPUs (Intel Xeon).", "PBEsol+U single point, 2 runs (12 atoms, 10 k-points, spin-polarised): 13 to 14 s each on 4 vCPUs (Intel Xeon).", "PBEsol+U search for the lowest filling of the orbitals (12 atoms, 10 k-points, spin-polarised, light settings): 2.0 min on 4 vCPUs (Intel Xeon).", "Together these used 1.7 vCPU-hours."]}}